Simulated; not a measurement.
{"formula": "Mo8Cr", "space_group": "I4/mmm", "property": "magnetic ground state among collinear orders", "method": {"name": "r²SCAN", "program": "dft", "known_error": "On metals of V to Ni other than oxides and halides in our tests, it told rightly whether a magnet has a net moment or is an antiferromagnet in 82 of 96, made strong magnets' net moments 14% too large on average, and gave moments to 13 of 22 that have no magnetic order. Its competing phases and elements may have used any of our builds. Put on one zero, their energies agreed within 0.13 meV per atom in nine of ten, but about one magnetic run in fifty ended in another state."}, "notes": ["The moments are spins alone, and a site's is that within a sphere whose radius is about 0.4 of its atom's shortest bond.", "A label such as Mo1 counts that element's sites, in the structure's order.", "r²SCAN puts the magnetic metals Cr, Fe and Co too low in energy beside many of their compounds, so one that has been made can seem unstable, most of all where that element is among its competing phases.", "Plain r²SCAN's moments in the antiferromagnetic metals that we tested were about right where the measured ones are large, but 1 to 2 μB too high where those are about 2 μB or less. Plain r²SCAN also gives moments, small or large, to many metals that have no magnetic order."], "caution": "Some of these results are doubtful; see the notes after them.", "structure": {"cell": {"a": 9.375, "c": 3.129}, "sites": [["Mo", "8h", 0.3348, 0.3348, 0], ["Mo", "8i", 0.3311, 0, 0], ["Cr", "2a", 0, 0, 0]], "relaxed_in": "r²SCAN", "starting_structure": "a calculated one from the Alexandria database"}, "values": {"magnetic_order": "antiferromagnetic", "kind_of_order_is_decided_in_this_method": true, "net_moment_μB_per_formula_unit": 0.0, "site_moments_μB": {"Mo1": [0.35, -0.35], "Mo2": [0.2, -0.2], "Cr": [1.34, -1.34]}, "list_of_orders": [{"order": "the ground state's order (spins opposed in all of the Cr–Cr pairs at 6.80 Å)", "energy_meV_per_magnetic_atom": -15.8}, {"order": "no moments", "energy_meV_per_magnetic_atom": 0}]}, "ground_state": {"method": "r²SCAN", "program": "dft", "energy_above_hull_meV_per_atom": 63}, "notes_on_the_results": {"notes": ["By their coarse meshes of k-points, the list's energies can be several meV off.", "Spins are parallel out to 6.26 Å, and opposed in all of the Cr–Cr pairs at 6.81 Å and in all at 8.12 Å. The spins form alternating (100) layers, 4.7 Å apart.", "This is the lowest state found from 12 collinear starts. The list's distances and energies, per Cr, are from rougher runs with fewer k-points, on the structure relaxed from parallel spins. With the two compared states relaxed and with the full k-points, this state lies 40 meV per Cr below the state without moments."]}}